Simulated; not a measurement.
{"formula": "CsLiBa2I6", "space_group": "R3", "property": "electric field gradients and quadrupole couplings", "method": {"name": "r²SCAN+rVV10", "program": "dft", "known_error": "In our tests on 74 crystals, 83 quadrupole couplings of various elements lay typically 10% from the measured ones, and within 25% four times in five, though small ones can be far off."}, "notes": ["The gradients are for atoms at rest. Vzz is the tensor's principal value of largest size. A coupling is the size of eQVzz/h, for the isotope's tabulated quadrupole moment Q (Stone, IAEA, INDC(NDS)-0833, 2021). A site's number counts its element's sites in the structure's order.", "Spin–orbit coupling is left out, which can move the gradients at and beside I. In our tests it moved some heavy elements' by next to nothing, and Bi's in Bi₂Se₃ by over half.", "The remaining notes are on the crystal's structure and ground state.", "The gap of a halide in r²SCAN+rVV10 is typically 25 to 35% too narrow, by our tests.", "With spin–orbit coupling a gap in r²SCAN+rVV10 is usually too narrow, so it needn't be nearer the real one than the gap without."], "structure": {"cell": {"a": 8.609, "c": 22.846}, "sites": [["Cs", "3a", 0, 0, 0], ["Li", "3a", 0, 0, 0.4684], ["Ba", "3a", 0, 0, 0.2767], ["Ba", "3a", 0, 0, 0.7976], ["I", "9b", 0.0182, 0.3715, 0.2151], ["I", "9b", 0.0344, 0.6161, 0.053]], "relaxed_in": "r²SCAN+rVV10", "starting_structure": "a calculated one from the Alexandria database"}, "values": {"sites": {"Cs": {"Vzz_1e21_V_per_m2": 4.53, "asymmetry": 0.0, "isotope": "133Cs", "quadrupole_coupling_size_MHz": 0.376, "highest_NQR_line_MHz": 0.081}, "Li": {"Vzz_1e21_V_per_m2": 0.0}, "Ba1": {"Vzz_1e21_V_per_m2": 1.03, "asymmetry": 0.0, "isotope": "137Ba", "quadrupole_coupling_size_MHz": 5.88, "highest_NQR_line_MHz": 2.94}, "Ba2": {"Vzz_1e21_V_per_m2": 1.91, "asymmetry": 0.0, "isotope": "137Ba", "quadrupole_coupling_size_MHz": 10.9, "highest_NQR_line_MHz": 5.45}, "I1": {"Vzz_1e21_V_per_m2": -7.64, "asymmetry": 0.25, "Vzz_axis": "at 83° to its shortest bond (to Li)", "isotope": "127I", "quadrupole_coupling_size_MHz": 127, "highest_NQR_line_MHz": 37.7}, "I2": {"Vzz_1e21_V_per_m2": 7.53, "asymmetry": 0.75, "Vzz_axis": "at 82° to its shortest bond (to Li)", "isotope": "127I", "quadrupole_coupling_size_MHz": 125, "highest_NQR_line_MHz": 34.5}}}, "ground_state": {"method": "r²SCAN+rVV10", "program": "dft", "energy_above_hull_meV_per_atom": 119, "magnetic_order": "none"}, "notes_on_the_results": {"notes": ["By Löwdin's projections, I1's p orbital along the axis of Vzz holds 1.86 electrons, and the two across it 1.80 each on average; I2's p orbital along the axis of Vzz holds 1.76 electrons, and the two across it 1.84 each on average. These counts move charge from anions to cations, so they compare only between sites with like neighbours, and to about 0.03 electron. In our tests an imbalance of under 0.2 electron followed the gradient poorly.", "At Li, Vzz is under 0.005 in size, and is counted as zero."]}, "run_times": {"this_property": ["r²SCAN+rVV10 single point with electric field gradients (10 atoms, 98 k-points): 60 s on 4 vCPUs (Intel Xeon).", "r²SCAN+rVV10 single point (10 atoms, 98 k-points): 73 s on 4 vCPUs (Intel Xeon).", "Together these used 8.9 vCPU-minutes."]}}